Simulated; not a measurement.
{"formula": "RbAmI6", "space_group": "P-1", "property": "band gap", "method": {"name": "HSE06, without phonons or spin–orbit coupling", "program": "our DFT code", "known_error": "We have no test on such magnets, and in our tests on four magnetic dioxides of actinides HSE06 missed the measured gap by 0.3 eV on average."}, "notes": ["The least direct gap is taken within one spin.", "With americium this gap may depend on the code: in our one test, of its diiodide, VASP's was 0.4 eV narrower than our DFT code's.", "HSE06's band edges were sought on its k-mesh, at points where the ground state's bands lie at or near their edges, and where its own levels pointed to a narrower gap. So a place that symmetry doesn't fix is usually taken from those bands, and is only rough.", "HSE06 with spin–orbit coupling isn't set up here for magnets.", "Spin–orbit coupling, which is left out, splits a partly filled f shell, and may change this gap markedly.", "Coordinates of k are in the reciprocal axes of the conventional cell.", "The remaining notes are on the crystal's structure and ground state.", "Nearly all the compounds of Am from which the hull is built are copies of like elements' compounds, so a missing competing phase is likelier than usual.", "A partly filled 5f shell has several states in r²SCAN, and a calculation can end in one that is up to 0.1 eV per atom above the lowest, with another gap and another ranking of the magnetic orders. An order of the 5f electrons can distort a crystal far more here than it really does: in our tests it strained a cubic one by 3.5%. In our tests against measurement, r²SCAN bound trivalent americium too weakly, by about 0.8 eV for each Am atom, and tetravalent by 0.4. So it can make americium divalent where it really isn't.", "r²SCAN puts the filled 5f levels of americium too high and the empty ones too low, so the real gap may be much wider than r²SCAN's, as it was by 1.5 to 2 eV in our tests of three dioxides.", "The ground state's two gaps alone don't show whether spin–orbit coupling has inverted the bands.", "r²SCAN+rVV10 can choose the wrong magnetic order, or give one to a crystal that really has none."], "caution": "The crystal's structure or ground state is in some doubt; see the notes after the results.", "structure": {"cell": {"a": 6.15, "b": 7.522, "c": 7.675, "alpha": 78, "beta": 77.28, "gamma": 85.66}, "sites": [["Rb", "1a", 0, 0, 0], ["Am", "1h", 0.5, 0.5, 0.5], ["I", "2i", 0.047, 0.6138, 0.7258], ["I", "2i", 0.3198, 0.1206, 0.4445], ["I", "2i", 0.484, 0.7268, 0.1275]], "relaxed_in": "r²SCAN+rVV10", "starting_structure": "a guess, made by putting other elements into a known structure and scaling its cell"}, "values": {"band_gap_eV": 1.04, "gap_type": "indirect", "valence_top_at": "near k = (0.25, 0, 0.04)", "conduction_bottom_at": "near k = (0.19, 0.39, −0.22)", "least_direct_gap_eV": 1.15, "least_direct_gap_at": "Γ", "band_gap_with_spin_orbit_eV": null}, "ground_state": {"method": "r²SCAN+rVV10", "program": "our DFT code", "energy_above_hull_meV_per_atom": 71, "band_gap_eV": 0.13, "band_gap_with_spin_orbit_eV": 0.08, "magnetic_order": "ferromagnetic", "kind_of_order_is_decided_in_this_method": false}, "notes_on_the_results": {"notes": ["Both edges belong to the majority spin.", "The remaining notes are on the crystal's structure and ground state.", "The crystal's relaxation began in space group C2/m with 8 atoms in the primitive cell, and didn't keep that symmetry.", "The ground state's moments on americium are the spins alone, without the orbital moments that spin–orbit coupling brings. The real moments on americium, and their order, may be quite different, or they may vanish.", "The magnetic order is undecided, since the lowest states are too close to rank with confidence.", "The gap depends on the order: in r²SCAN+rVV10 and on the same k-points, another state, with opposed spins and no net moment, has a gap that is 0.10 eV wider."]}, "run_times": {"this_property": ["Our DFT code, HSE06 single point with band energies, 2 runs (8 atoms, 24 k-points, bands at 8 k-points, spin-polarised): 6.6 to 9.1 min each on 16 vCPUs (Intel Xeon).", "Our DFT code, PBEsol+U single point, 2 runs (8 atoms, 8 k-points, spin-polarised): 11 to 25 s each on 4 vCPUs (Intel Xeon).", "Our DFT code, PBEsol+U search for the lowest filling of the orbitals (8 atoms, 8 k-points, spin-polarised, light settings): 38 s on 4 vCPUs (Intel Xeon).", "Together these used 4.3 vCPU-hours."]}}